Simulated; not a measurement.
{"property": "hyperfine couplings of a paramagnetic defect, as ESR and ENDOR would see them", "host": "α-Al₂O₃", "formula": "Al2O3", "defect": "Ga on a site of Al next to Mg on a site of Al", "symbol": "Ga_Al–Mg_Al", "charge": 0, "spin_S": "1/2", "method": "Every coupling is calculated by DFT, and not measured, in the plane-wave PAW program VASP 6.6.1 (a patched build), with the tensors as in Szász, Hornos, Marsman and Gali (Phys. Rev. B 88, 075202). Each is under its method's name: the screened hybrid HSE06; DD-PBE0, an unscreened hybrid with a share of 1/ε∞ = 0.322 of exact exchange (with ε∞ from r²SCAN in our DFT code); the meta-GGA r²SCAN; or the GGA PBEsol. With less exact exchange a trapped carrier tends to spread further. The cell has 190 sites, on r²SCAN's lattice from our DFT code, with the Γ point alone, a cutoff of 405 eV and the PAW files Al_GW, Ga_d_GW, Mg_pv and O. The starting structure and the spin came from an earlier search over sites, shapes and spins, in r²SCAN and HSE06 in our DFT code. HSE06 relaxed it at that spin, aiming at forces under 0.05 eV/Å. Each method was then made self-consistent at that one structure and spin, from HSE06's orbitals. The contact term includes VASP's perturbative term for the core's polarisation at O, which VASP finds with a GGA's potential in every method. It leaves out the frozen core's polarisation at Al, Ga and Mg. The calculation is scalar-relativistic, with no spin–orbit coupling, and so has no g shift and no orbital term. It has no vibrations either. Nuclear spins, moments and abundances are from EasySpin's table, after Stone (IAEA INDC(NDS)-0658 and 0650).", "lab_check": "For nuclei other than transition-metal guests' own, the method passed its check against 73 measured couplings of 45 centres: HSE06's median error in a coupling's size was 7%, with 65 within 30%. DD-PBE0's was 7%, r²SCAN's 10% and PBEsol's 19%. HSE06's median error in 16 measured quadrupole couplings' sizes was 8%, and 58 of 71 centres had the point group of their source's model. Signs weren't checked, and many of the measured values were read from abstracts or from others' tables. Another 8 measured centres have no finished calculation.", "known_error": "In tests in HSE06 on a few centres, the largest coupling of the atom with the most spin changed by up to 7% in a cell twice as large (5 centres, in SiC, AlN, Si₃N₄ and HfO₂), by up to 3% with a higher cutoff and finer grids (9 centres), and by under 1% when relaxed further (10). In the first two of those tests, weaker couplings changed by up to 11% and 6%. All of those were at the Γ point. For five more centres in smaller cells of InGaZnO₄, In₂O₃ and ZnO, three of them at a mean-value point, the higher cutoff and finer grids changed none by over 4%. In narrower gaps the spin reaches further, and the errors are larger: for Se⁺ in Si, in PBEsol, 512 sites on a mesh changed the nearest Si's coupling by about 20%, and a weaker one by over a factor of two. Each PAW file was tested on a few small radicals or free ions, against all-electron X2C in PySCF in the same functional, with the coupling's operator by our own code. Each isotope below has VASP's error in a for the worst test with s-like spin, and for the worst with pure p or d spin, whose a comes from polarisation alone, where there was such a test. Those errors are percentages of the all-electron HSE06 value, and a positive one lies on the side away from zero. With p or d spin, much of r²SCAN's and PBEsol's difference from HSE06 in a is this error in the core's treatment, so b and the atoms' spins compare the functionals more fairly. The field gradients weren't tested in that way. Quadrupole couplings of B, Zn, Ga, Ge and In may be somewhat off. Searching 61 defects again, with three times the random moves, found a lower state at 7 of their 183 stable charges (4%).", "definitions": "Couplings are for H = S·A·I, with the state's whole spin S, and include the sign of the isotope's magnetic moment. The isotropic part a is the contact term. The axial part b is half of the dipolar principal value of largest size, so an axial tensor has a + 2b along its axis and a − b across it. At g = 2, 28.0 MHz splits a line by 1 mT. Vzz is the electric field gradient's principal value of largest size, and η is |Vxx − Vyy|/|Vzz|. In the methods other than HSE06, b and Vzz are from the principal values whose axes lie nearest to HSE06's. An atom's spin is the net spin, in electrons, of all the space that is nearer to it than to any other atom, so a vacancy's is shared among its neighbours. The parts by angular momentum are those within its PAW sphere, which misses much of a diffuse orbital and can take in some of a neighbour's. Places are in Å from the defect's middle. They and the axes are in the Cartesian frame of the primitive cell below. A small v is a vacancy.", "notes": ["The quadrupole coupling of Al may be somewhat too small, through its PAW file."], "structure_in_HSE06": {"in_words": "One Mg lies on a 6-fold site of Al, with 6 O at 1.94 to 2.07 Å. One Ga lies on a 6-fold site of Al, with 6 O at 1.84 to 2.33 Å. Those two atoms are 2.93 Å apart.", "atoms_as_element_x_y_z_spin": ["Mg 0.03 1.43 -0.32 0.00", "Ga -0.03 -1.43 0.32 0.00", "O -0.93 -2.85 1.05 0.00", "O -0.72 0.11 1.08 0.01", "O 1.74 -1.46 0.99 0.02", "O 1.05 2.83 -1.18 0.01", "O -1.72 1.50 -1.18 0.00", "O 0.87 -0.08 -1.36 0.71", "O -1.41 -1.38 -1.16 0.00", "O -0.73 2.68 1.09 0.00", "O 1.55 1.38 1.07 0.00", "O 0.80 -2.61 -1.18 0.05"]}, "spin_on_all_atoms_by_element": {"HSE06": {"Al": -0.01, "Ga": 0.0, "Mg": 0.0, "O": 1.02}, "DD-PBE0": {"Al": -0.02, "Ga": 0.0, "Mg": 0.0, "O": 1.02}, "r²SCAN": {"Al": -0.01, "Ga": 0.0, "Mg": 0.0, "O": 1.02}, "PBEsol": {"Al": 0.0, "Ga": 0.0, "Mg": 0.0, "O": 1.0}}, "isotopes": {"⁶⁹Ga": {"I": "3/2", "γ/2π_MHz/T": 10.248, "Q_barn": 0.171, "natural_abundance_percent": 60.108, "tests_on_radicals": {"with s-like spin": {"all_electron_a_in_HSE06_MHz": 1783, "VASP's_error_percent": {"HSE06": -1, "r²SCAN": -3, "PBEsol": 0}}, "with pure p spin": {"all_electron_a_in_HSE06_MHz": -310, "VASP's_error_percent": {"HSE06": 22, "r²SCAN": 31, "PBEsol": 5}}, "VASP's_error_in_b_in_HSE06_percent": -2}}, "²⁵Mg": {"I": "5/2", "γ/2π_MHz/T": -2.608, "Q_barn": 0.199, "natural_abundance_percent": 10.0, "tests_on_radicals": {"with s-like spin": {"all_electron_a_in_HSE06_MHz": -177, "VASP's_error_percent": {"HSE06": 0, "r²SCAN": -6, "PBEsol": 0}}, "VASP's_error_in_b_in_HSE06_percent": 1}}, "¹⁷O": {"I": "5/2", "γ/2π_MHz/T": -5.774, "Q_barn": -0.0256, "natural_abundance_percent": 0.038, "tests_on_radicals": {"with s-like spin": {"all_electron_a_in_HSE06_MHz": -275, "VASP's_error_percent": {"HSE06": 3, "r²SCAN": 15, "PBEsol": 6}}, "with pure p spin": {"all_electron_a_in_HSE06_MHz": -58.8, "VASP's_error_percent": {"HSE06": 5, "r²SCAN": 69, "PBEsol": 19}}, "VASP's_error_in_b_in_HSE06_percent": 2}}, "²⁷Al": {"I": "5/2", "γ/2π_MHz/T": 11.103, "Q_barn": 0.1466, "natural_abundance_percent": 100.0, "tests_on_radicals": {"with s-like spin": {"all_electron_a_in_HSE06_MHz": 640, "VASP's_error_percent": {"HSE06": -1, "r²SCAN": -5, "PBEsol": 0}}, "with pure p spin": {"all_electron_a_in_HSE06_MHz": -118, "VASP's_error_percent": {"HSE06": 4, "r²SCAN": 11, "PBEsol": -4}}, "VASP's_error_in_b_in_HSE06_percent": 0}}}, "about_the_shells": "No symmetry was imposed on the runs. The approximate point group has those of the crystal's operations that keep the nearby atoms within 0.07 Å (0.2 Å in a flexible network, if its bonds match), and the main spins and their couplings within 15%, in HSE06 or on a mesh if one was run. Spins and tensors are averaged over it, since the supercell and its k-point often have less symmetry than the defect. Where they split like nuclei by more than that, the group found is too low. A shell is the nuclei of one element that lie about as far from the defect's middle and whose principal values match within about 5% of the largest, by symmetry or by chance. Its values are their mean, and its place, neighbours and axis are those of one of them. Only the defect's own atoms, those with the most spin and the most strongly coupled are given, and none that lies nearly as close to the defect's image in the next cell. The values are for one frozen structure, whose spin can be gathered on fewer atoms than ESR finds. A real centre that hops or tunnels between like distortions shows their average, and one on another of the host's sites may differ.", "approximate_point_group": "C1", "shells": [{"nucleus": "⁶⁹Ga", "count": 1, "role": "the defect's own", "place_Å": "-0.03 -1.43 0.32", "from_the_nearest_atom_with_the_most_spin_Å": 2.33, "neighbours": "5 O at 1.84 to 2.08 Å", "spin_on_each_atom": {"HSE06": -0.001, "DD-PBE0": 0.0, "r²SCAN": -0.001, "PBEsol": 0.002}, "spin_in_its_sphere_in_HSE06": {"s": -0.004, "p": -0.005, "d": 0.007}, "isotropic_a_MHz": {"HSE06": -65.0, "DD-PBE0": -68.1, "r²SCAN": -59.6, "PBEsol": -32.7}, "axial_b_MHz": {"HSE06": 1.97, "DD-PBE0": 2.14, "r²SCAN": 1.61, "PBEsol": 1.72}, "principal_values_in_HSE06_MHz": [-67.1, -66.8, -61.1], "axis_of_b_in_HSE06": "0.21 0.73 -0.65", "quadrupole_coupling_eQVzz/h_MHz": {"HSE06": 26.1, "DD-PBE0": 26.8, "r²SCAN": 24.7, "PBEsol": 23.2}, "η_in_HSE06": 0.21}, {"nucleus": "²⁵Mg", "count": 1, "role": "the defect's own", "place_Å": "0.03 1.43 -0.32", "from_the_nearest_atom_with_the_most_spin_Å": 2.02, "neighbours": "6 O at 1.94 to 2.07 Å", "spin_on_each_atom": {"HSE06": -0.002, "DD-PBE0": -0.002, "r²SCAN": -0.002, "PBEsol": -0.001}, "spin_in_its_sphere_in_HSE06": {"s": -0.001, "p": -0.001}, "isotropic_a_MHz": {"HSE06": 2.02, "DD-PBE0": 2.0, "r²SCAN": 2.0, "PBEsol": 1.73}, "axial_b_MHz": {"HSE06": -0.34, "DD-PBE0": -0.36, "r²SCAN": -0.25, "PBEsol": -0.2}, "principal_values_in_HSE06_MHz": [2.36, 2.35, 1.34], "axis_of_b_in_HSE06": "-0.44 0.71 0.56", "quadrupole_coupling_eQVzz/h_MHz": {"HSE06": 5.13, "DD-PBE0": 5.49, "r²SCAN": 4.2, "PBEsol": 3.14}, "η_in_HSE06": 0.88}, {"nucleus": "¹⁷O", "count": 1, "role": "the one with the most spin in HSE06", "place_Å": "0.87 -0.08 -1.36", "neighbours": "2 Al at 1.84 to 1.95 Å and 1 Mg at 2.02 Å", "spin_on_each_atom": {"HSE06": 0.711, "DD-PBE0": 0.762, "r²SCAN": 0.598, "PBEsol": 0.477}, "spin_in_its_sphere_in_HSE06": {"s": 0.011, "p": 0.586}, "isotropic_a_MHz": {"HSE06": -43.9, "DD-PBE0": -49.5, "r²SCAN": -76.0, "PBEsol": -22.2}, "core's_part_of_a_in_HSE06_MHz": 92.9, "axial_b_MHz": {"HSE06": -111, "DD-PBE0": -119, "r²SCAN": -94.7, "PBEsol": -73.7}, "principal_values_in_HSE06_MHz": [-266, 67.5, 67.0], "axis_of_b_in_HSE06": "0.16 -0.69 0.71", "quadrupole_coupling_eQVzz/h_MHz": {"HSE06": -13.1, "DD-PBE0": -14.1, "r²SCAN": -10.9, "PBEsol": -8.32}, "η_in_HSE06": 0.08}, {"nucleus": "¹⁷O", "count": 1, "place_Å": "1.69 1.24 -3.29", "from_the_nearest_atom_with_the_most_spin_Å": 2.48, "neighbours": "4 Al at 1.88 to 2.03 Å", "spin_on_each_atom": {"HSE06": 0.147, "DD-PBE0": 0.124, "r²SCAN": 0.164, "PBEsol": 0.16}, "spin_in_its_sphere_in_HSE06": {"s": 0.004, "p": 0.131}, "isotropic_a_MHz": {"HSE06": -19.8, "DD-PBE0": -20.9, "r²SCAN": -25.4, "PBEsol": -11.2}, "core's_part_of_a_in_HSE06_MHz": 21.3, "axial_b_MHz": {"HSE06": -25.6, "DD-PBE0": -22.1, "r²SCAN": -27.7, "PBEsol": -25.8}, "principal_values_in_HSE06_MHz": [-70.9, 5.87, 5.77], "axis_of_b_in_HSE06": "-0.43 -0.46 0.78", "quadrupole_coupling_eQVzz/h_MHz": {"HSE06": -1.03, "DD-PBE0": -0.92, "r²SCAN": -1.15, "PBEsol": -1.1}, "η_in_HSE06": 0.84}, {"nucleus": "²⁷Al", "count": 1, "place_Å": "2.57 0.00 -2.06", "from_the_nearest_atom_with_the_most_spin_Å": 1.84, "neighbours": "6 O at 1.83 to 2.01 Å", "spin_on_each_atom": {"HSE06": -0.008, "DD-PBE0": -0.008, "r²SCAN": -0.007, "PBEsol": -0.004}, "spin_in_its_sphere_in_HSE06": {"s": -0.003, "p": -0.005, "d": -0.002}, "isotropic_a_MHz": {"HSE06": -24.9, "DD-PBE0": -25.7, "r²SCAN": -21.7, "PBEsol": -17.2}, "axial_b_MHz": {"HSE06": 1.06, "DD-PBE0": 1.16, "r²SCAN": 0.71, "PBEsol": 0.53}, "principal_values_in_HSE06_MHz": [-26.2, -25.6, -22.7], "axis_of_b_in_HSE06": "0.89 0.13 -0.43", "quadrupole_coupling_eQVzz/h_MHz": {"HSE06": 2.91, "DD-PBE0": 2.82, "r²SCAN": 3.1, "PBEsol": 3.42}, "η_in_HSE06": 0.79}, {"nucleus": "¹⁷O", "count": 1, "place_Å": "0.80 -2.61 -1.18", "from_the_nearest_atom_with_the_most_spin_Å": 2.54, "neighbours": "3 Al at 1.86 to 1.95 Å and 1 Ga at 2.08 Å", "spin_on_each_atom": {"HSE06": 0.05, "DD-PBE0": 0.045, "r²SCAN": 0.055, "PBEsol": 0.057}, "spin_in_its_sphere_in_HSE06": {"s": 0.001, "p": 0.045}, "isotropic_a_MHz": {"HSE06": -7.06, "DD-PBE0": -8.11, "r²SCAN": -8.61, "PBEsol": -4.17}, "core's_part_of_a_in_HSE06_MHz": 7.29, "axial_b_MHz": {"HSE06": -9.13, "DD-PBE0": -8.48, "r²SCAN": -9.88, "PBEsol": -9.54}, "principal_values_in_HSE06_MHz": [-25.3, 2.17, 1.98], "axis_of_b_in_HSE06": "-0.06 1.00 0.01", "quadrupole_coupling_eQVzz/h_MHz": {"HSE06": 2.61, "DD-PBE0": 2.6, "r²SCAN": 2.44, "PBEsol": 2.31}, "η_in_HSE06": 0.54}, {"nucleus": "²⁷Al", "count": 1, "place_Å": "0.06 -1.41 -2.52", "from_the_nearest_atom_with_the_most_spin_Å": 1.95, "neighbours": "6 O at 1.83 to 2.00 Å", "spin_on_each_atom": {"HSE06": -0.006, "DD-PBE0": -0.006, "r²SCAN": -0.005, "PBEsol": -0.003}, "spin_in_its_sphere_in_HSE06": {"s": -0.002, "p": -0.003, "d": -0.002}, "isotropic_a_MHz": {"HSE06": -13.5, "DD-PBE0": -13.9, "r²SCAN": -12.3, "PBEsol": -10.7}, "axial_b_MHz": {"HSE06": 0.89, "DD-PBE0": 0.97, "r²SCAN": 0.63, "PBEsol": 0.47}, "principal_values_in_HSE06_MHz": [-14.5, -14.2, -11.7], "axis_of_b_in_HSE06": "0.48 0.67 0.56", "quadrupole_coupling_eQVzz/h_MHz": {"HSE06": 3.67, "DD-PBE0": 3.68, "r²SCAN": 3.58, "PBEsol": 3.74}, "η_in_HSE06": 0.58}, {"nucleus": "¹⁷O", "count": 1, "place_Å": "1.74 -1.46 0.99", "from_the_nearest_atom_with_the_most_spin_Å": 2.85, "neighbours": "3 Al at 1.87 to 2.01 Å and 1 Ga at 1.89 Å", "spin_on_each_atom": {"HSE06": 0.023, "DD-PBE0": 0.021, "r²SCAN": 0.026, "PBEsol": 0.028}, "spin_in_its_sphere_in_HSE06": {"p": 0.021}, "isotropic_a_MHz": {"HSE06": -0.22, "DD-PBE0": -0.75, "r²SCAN": -1.26, "PBEsol": 0.5}, "core's_part_of_a_in_HSE06_MHz": 3.5, "axial_b_MHz": {"HSE06": -4.49, "DD-PBE0": -4.26, "r²SCAN": -4.95, "PBEsol": -4.84}, "principal_values_in_HSE06_MHz": [-9.2, 4.37, 4.18], "axis_of_b_in_HSE06": "0.42 -0.58 0.70", "quadrupole_coupling_eQVzz/h_MHz": {"HSE06": -3.01, "DD-PBE0": -3.02, "r²SCAN": -2.93, "PBEsol": -2.91}, "η_in_HSE06": 0.87}], "agreement_between_methods": {"about": "Each is against HSE06. The overlap is 1 − Σ|s − s′|/Σ(|s| + |s′|) over all atoms, and is 1 where their spins are the same. The counts and the mean are over the shells above that have a principal value of 5 MHz or more in HSE06, and the mean is of the changes' sizes, in the principal value whose axis lies nearest to that of HSE06's largest.", "DD-PBE0": {"overlap_of_the_atoms'_spins": 0.95, "shells_with_the_same_sign_of_a": "7 of 7", "same_strongest_shell": true, "mean_change_in_the_largest_principal_value_percent": 4}, "r²SCAN": {"overlap_of_the_atoms'_spins": 0.89, "shells_with_the_same_sign_of_a": "7 of 7", "same_strongest_shell": true, "mean_change_in_the_largest_principal_value_percent": 11}, "PBEsol": {"overlap_of_the_atoms'_spins": 0.77, "shells_with_the_same_sign_of_a": "6 of 7", "same_strongest_shell": true, "mean_change_in_the_largest_principal_value_percent": 23}}, "host_crystal": {"space_group": "R-3c", "primitive_cell_Å": ["-4.7596 0.0000 0.0000", "2.3798 -4.1219 0.0000", "-2.3798 1.3740 4.3321"], "supercell_matrix": [[-2, -3, -1], [0, 2, -1], [3, 0, -1]], "nearest_image_Å": 12.7}, "run_times": ["a rough start in PBEsol or PBEsol+U, an HSE06 relaxation, and the couplings in HSE06 and then in the three other methods, in VASP (190 atoms): 5,002 s on 16 vCPUs (AMD EPYC)."]}